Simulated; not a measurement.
{"film": "amorphous Ga–Zn oxide (Ga:Zn = 1:5)", "defect": "an oxygen vacancy", "series": "Oxygen vacancies in amorphous Ga–Zn oxide (Ga:Zn = 1:5), from site to site", "method": "Plane-wave PAW DFT in our DFT code, at the one k-point (¼, ¼, ¼) and at the film's own fixed lattice. r²SCAN found the structures, with the middle of a smooth cutoff at 330 eV in the searches and then at 540 eV. HSE06, DD-PBE0 and HISS are single points at those structures, at 510 eV. DD-PBE0 has 1/ε∞ = 0.288 of exact exchange, by the film's calculated ε∞, and HISS is a double range-separated hybrid. An even number of electrons was relaxed without spin, and then tested for a lower magnetic state in r²SCAN, but in the hybrids only at saddles with a narrow gap. \"HSE06, relaxed\" is no single point, but has each structure converged again in HSE06. At each charge DFT relaxed starting structures about the site, and for a full shell that stayed there a learned potential proposed more. The lowest form at the site was taken, which needn't be the lowest in the cell. Where hops were searched, it then settled, step by step, into any lower minimum that it reaches with its electrons kept, either over less than 0.2 eV or, if that minimum is no hop away, by a way no higher than its lowest hop. Values are for the settled form unless they say otherwise. A vacancy lies at that O site of the perfect film which is left over when all O are matched to those by the least movement, so it can move while trapped electrons stay on some of the same metals. An ionised one often settles at another site, and its main level then includes that move. Annealing, which wasn't done, would let an ionised one find lower sites and the glass close up further about it, and so raise its levels. A formation energy has the Fermi level at the conduction edge, counts O from ½O₂ and H from ½H₂ at rest, and has Kumagai and Oba's correction for a charge's images. A level (q/q′) is the Fermi level at which those charges tie. Levels are counted from the same method's conduction edge in the perfect cell, with its atoms at rest, so a negative one is in the gap and a positive one in the band. That edge is at Γ, from a 2×2×2 mesh. Electrons that spread over more than a quarter of the atoms are the band's, and give no value. Atoms' shares and charges, lengths and harmonic wavenumbers are r²SCAN's. A free energy adds the ideal gas and three modes for each atom that comes or goes, and no other change in the film's vibrations or edges. To see whether the glass itself had relaxed, each full shell's form was undone, with any missing O put back in the best of up to 25 holes. A form one hop away wasn't, and may include such a gain. It's the end of one of the lowest few hops, and others may end lower. In, Ga and Zn count as bonded to O within 2.65, 2.35 and 2.5 Å, and to H within 2.45, 2.2 and 2.25. A bond to O is broken or made if it passes that by 0.15 Å on both sides. Coordinates are in Å from the O, the vacant site, the H or the middle of two H.", "film's_making": "The film is modelled by 7 cubic, periodic and stoichiometric cells of 150 atoms, with no surface and no hydrogen of their own. A learned potential cooled each from a melt, at 30 K/ps from 1,900 to 700 K, at no pressure. Most compositions were cooled more slowly, but those like this one then tend to crystallise. 1 more of this film's cells was dropped for beginning to crystallise. r²SCAN relaxed the cells to zero pressure, though a cube keeps a shear stress of about 1 GPa, and aged them: it put a vacancy (neutral, and +2) or a proton at each O, or a hydride beside each metal atom, relaxed, undid that and relaxed again, and kept any form that was over 0.04 eV lower with no O–O or metal–metal bond. A wider search can still find lower ones. A sputtered or ALD film isn't made so, and its structure may differ.", "known_errors": "At 34 sites r²SCAN's search was repeated with twice the effort and another seed. Of their 60 forms, 49 kept their energy within 0.05 eV. Seven came out lower, by up to 0.4 eV (about 30% of r²SCAN's gap), and four higher, by up to 0.75. Forms in five compositions were relaxed again in cells eight times as large, in r²SCAN at the lower cutoff and with no new search. Some bare vacancies then gave their electrons to the band, and fell by 0.4 to 1.5 eV (30% of r²SCAN's gap or more), so the small cell can hold forms that a film wouldn't. They were all three neutral ones whose filled level lay within 0.3 eV of the conduction edge, three of 13 from there to 0.7, and seven of nine at +1 within 0.6, but none of 13 deeper forms. With electrons kept at the defect, 39 levels moved by 0.05 eV (root mean square; 4% of that gap), and 81 formation energies by 0.06, but 20 others, in which more than five atoms move over 0.5 Å, by 0.18 (15%). At the same structures, 16 r²SCAN levels differed in VASP by 0.04 eV, and 40 formation energies by 0.07 (root mean squares; 3 and 5% of the gap). From each method's conduction edge, 29 levels lay on average 0.57 eV higher in r²SCAN than in the RPA with G₀W₀'s edge, and 0.40 higher in HSE06 (19 and 14% of G₀W₀'s gap). DD-PBE0's and HISS's differed from the RPA's by 2 and 5% of it (root mean squares), though their gaps are 17% wider. Where the ionised vacancy barely stays at its site, how far it settles depends on the search. ", "lab_check": "We found no measured thermodynamic level or formation energy of this defect in an amorphous film, so those and their trends with composition are unchecked. In crystalline ZnO, each method makes the vacancy deep, with no stable +1 charge, as is observed. Its filled level's depth there was 32% (1.0 eV) less than its absorption peak's energy in HSE06, which misses our bar of 0.8 eV, and 9 to 11% less in DD-PBE0 and HISS. With no bar set, 53 neutral vacancies' filled levels in amorphous InGaZnO₄ were compared with the mean optical depths of states in two sorts of transistor, which were put down to vacancies only by comparison with DFT. On average HSE06's were 17 and 31% too shallow, DD-PBE0's 36 and 13% too deep, and HISS's within 15%. HSE06's gap of amorphous InGaZnO₄ is 21% under measured ones, and DD-PBE0's and HISS's are 8 to 9% over.", "cell": {"atoms": "Ga12 Zn60 O78", "side_Å": 12.46, "film's_density_g/cm³": 5.27}, "site": "cell 4, site 130 (GaZn3), an O that was chosen at random, apart from its cell's others", "that_O_in_the_perfect_film": {"its_metals_(and_how_many_O_each_has)": "Ga at 1.84 Å (4 O), Zn at 1.96 Å (4 O), Zn at 2.06 Å (4 O), Zn at 2.15 Å (4 O)", "Bader_charge_e": -1.3, "electron's_potential_energy_over_the_mean_at_O_eV": -0.46, "atoms_within_3.5_Å_xyz": "O 0.00 0.00 0.00; Ga -0.89 -1.33 0.89; Zn 0.20 -0.27 -1.93; Zn -0.31 1.96 0.54; Zn 2.04 -0.60 0.27; O 0.46 -1.97 1.94; O 2.50 0.39 -1.36; O -0.35 -1.97 -2.39; O -2.20 2.22 -0.02; O 1.25 2.88 -0.25; O -0.45 1.90 2.50; O 0.44 1.34 -2.86; O -2.28 -1.08 2.09; Ga 1.79 2.08 -1.79; O -1.87 -2.72 0.13; O 2.11 -2.63 -0.37; O 2.72 -0.25 2.05"}, "cell's_gap_eV": {"r²SCAN": 1.33, "HSE06": 2.53, "DD-PBE0": 3.6, "HISS": 3.41, "HSE06, relaxed": 2.57}, "calculated_static_permittivity_in_the_correction": 11.1, "charges": [{"charge": "+2", "starting_structures": "29, of which 4 went to another place or bonding", "film's_change": {"furthest_move": "O by 1.12 Å", "move_over_0.5_Å": "4 O, 1 Zn and 1 Ga", "bonds_broken": "4 Zn–O", "bonds_made": "2 Ga–O and 2 Zn–O"}, "atoms_within_3.5_Å_xyz": "Ga -0.86 -1.74 0.55; Zn 0.54 -0.33 -1.96; O -0.29 -1.78 -1.28; O 0.70 -1.75 1.50; Zn 2.37 -0.90 0.42; O -1.89 -0.74 1.69; O 2.35 0.30 -1.20; Zn -0.41 2.61 0.62; O -2.22 2.20 -0.01; O 0.48 1.30 -2.82; Ga 1.76 2.12 -1.72; O 1.26 3.00 -0.22; O -0.40 2.12 2.48", "formation_energy_eV": {"r²SCAN": 4.73, "HSE06": 5.21, "DD-PBE0": 6.19, "HISS": 6.36, "HSE06, relaxed": 5.28}, "of_which_the_images'_correction_in_r²SCAN_eV": 0.51}, {"charge": "+1", "starting_structures": "4, of which 1 gave electrons to the conduction band", "trapped_electrons": {"of_the_highest_filled_level": "Ga with 3 O has 29% (and gains 0.53 e), Zn with 3 O has 12% (and gains 0.17 e)", "closest_of_those_metals": "Ga–Zn at 2.93 Å, against 3.20 in the perfect film"}, "film's_change": {"furthest_move": "Zn by 0.63 Å", "move_over_0.5_Å": "1 Zn and 2 O", "bonds_made": "1 Ga–O and 1 Zn–O"}, "trapped_electrons'_Kohn–Sham_level_eV": {"r²SCAN": -1.19, "HSE06": -1.98, "DD-PBE0": -2.98, "HISS": -2.65, "HSE06, relaxed": -1.92}, "formation_energy_eV": {"r²SCAN": 4.5, "HSE06": 4.75, "DD-PBE0": 5.29, "HISS": 5.58, "HSE06, relaxed": 4.8}, "of_which_the_images'_correction_in_r²SCAN_eV": 0.14}, {"charge": "0", "starting_structures": "34, of which 5 gave electrons to the conduction band", "trapped_electrons": {"of_the_highest_filled_level": "Zn with 2 O has 16% (and gains 0.49 e), Ga with 3 O has 16% (and gains 0.67 e), Zn with 4 O has 4% (and gains 0.00 e)", "closest_of_those_metals": "Zn–Ga at 2.42 Å, against 3.20 in the perfect film"}, "film's_change": {"furthest_move": "O by 0.54 Å", "move_over_0.5_Å": "2 O and 1 Zn", "bonds_made": "1 Zn–O"}, "atoms_within_3.5_Å_xyz": "Zn -0.19 -0.26 -1.55; Ga -0.95 -1.18 0.55; O 0.59 -1.68 1.53; Zn 2.19 -0.82 0.35; Zn -0.38 2.34 0.58; O 2.58 0.40 -1.11; O 0.45 1.13 -2.74; O -0.26 -1.91 -2.48; O -2.19 -1.08 1.98; Ga 1.77 1.97 -1.71; O 1.23 2.92 -0.24; O -2.22 2.30 -0.01; O -0.43 1.97 2.48; O -1.87 -2.79 0.10; O 2.75 -0.32 2.14", "trapped_electrons'_Kohn–Sham_level_eV": {"r²SCAN": -1.07, "HSE06": -1.9, "DD-PBE0": -2.88, "HISS": -2.51, "HSE06, relaxed": -1.92}, "formation_energy_eV": {"r²SCAN": 3.65, "HSE06": 3.51, "DD-PBE0": 3.6, "HISS": 3.95, "HSE06, relaxed": 3.53}}], "level_(+2/0)_from_the_conduction_edge_eV": {"r²SCAN": -0.54, "HSE06": -0.85, "DD-PBE0": -1.3, "HISS": -1.2, "HSE06, relaxed": -0.88}, "stable_charge_at_the_conduction_edge,_before_any_hop": {"r²SCAN": "0", "HSE06": "0", "DD-PBE0": "0", "HISS": "0", "HSE06, relaxed": "0"}, "those_methods_agree_on_it": true, "levels_with_every_charge_at_the_chosen_site_eV": {"(+2/+1)": {"r²SCAN": -0.23, "HSE06": -0.45, "DD-PBE0": -0.9, "HISS": -0.78, "HSE06, relaxed": -0.48}, "(+1/0)": {"r²SCAN": -0.85, "HSE06": -1.24, "DD-PBE0": -1.7, "HISS": -1.63, "HSE06, relaxed": -1.27}}, "correlation_energy_U_there,_the_second_electron's_level_less_the_first's_eV": {"r²SCAN": -0.62, "HSE06": -0.79, "DD-PBE0": -0.79, "HISS": -0.85, "HSE06, relaxed": -0.79}, "note_on_the_runs": "A run of rough relaxations has up to four, with the time of all and the steps of the longest.", "run_times": ["rough r²SCAN relaxations of a search, in our DFT code, 29 runs (149 to 150 atoms): 111 to 1,269 s each on 4 vCPUs (AMD EPYC, Intel Xeon).", "relaxations with a learned potential, and not DFT, 2 runs (149 atoms): 5 to 6 s each on one shared H100.", "r²SCAN relaxation and single point, in our DFT code, 3 runs (149 atoms): 148 to 463 s each on 8 vCPUs (AMD EPYC, Intel Xeon).", "single points in HSE06, DD-PBE0, HISS, with the search for lower states, in our DFT code, 3 runs (149 atoms): 54 to 119 s each on one H100.", "HSE06 relaxation and single point, in our DFT code, 3 runs (149 atoms): 20 to 49 s each on one H100.", "the molecule O₂ in each method, in our DFT code (2 atoms): 270 s on 8 vCPUs (AMD EPYC).", "r²SCAN force constants by finite differences, in our DFT code (150 atoms): 267 s on 8 vCPUs (Intel Xeon).", "rough r²SCAN relaxations of a search, in our DFT code (150 atoms): 7 s on one H200.", "r²SCAN relaxation and single point, in our DFT code (150 atoms): 11 s on one H200.", "single points in HSE06, DD-PBE0, HISS, with the search for lower states, in our DFT code (150 atoms): 37 s on one H200.", "HSE06 relaxation and single point, in our DFT code (150 atoms): 18 s on one H200.", "single points in r²SCAN, HSE06, DD-PBE0, HISS, with the search for lower states, in our DFT code (150 atoms): 104 s on one H200.", "single points in HSE06, with the search for lower states, in our DFT code (150 atoms): 29 s on one H200."]}